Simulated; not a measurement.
{"formula": "WPt6Cu5", "space_group": "Cmmm", "property": "optical response and colour of a metal", "method": {"name": "r²SCAN", "program": "dft", "known_error": "In our tests on 21 metals, its reflectance near 633 nm missed the measured one by 4 percentage points in the median, but by 19 to 28 in copper, TiN and AuAl₂, and in an earlier test by 38 in VN."}, "notes": ["The spectrum is that of independent particles, without local fields or spin–orbit coupling. The free electrons' damping isn't calculated, but taken as 0.1 eV. The transitions between bands are smeared by 0.1 eV, and their lifetimes, which would smooth peaks and dips, are left out.", "A reflectance is a flat surface's at normal incidence, and the colour is that of its mirror reflection in daylight. They and ε are means over polarisations. The film is free-standing and has that mean ε, and the sunlight is AM1.5G. The sphere is far smaller than the wavelength, and a value for a range is a mean over photon energy.", "r²SCAN puts the filled d bands of Cu too high, so any transitions from them begin too low, in a true metal by some tenths of an eV.", "The lowest plasmon is taken as the first energy at which ε₁ rises through zero with an ε₂ under 2, or under 5 if that zero is sharp."], "structure": {"cell": {"a": 3.91, "b": 11.73, "c": 7.23}, "sites": [["W", "2a", 0, 0, 0], ["Pt", "4l", 0, 0.5, 0.2454], ["Pt", "8n", 0, 0.1665, 0.2504], ["Cu", "2d", 0, 0, 0.5], ["Cu", "4i", 0, 0.3327, 0], ["Cu", "4j", 0, 0.3353, 0.5]], "relaxed_in": "r²SCAN", "starting_structure": "a calculated one from the Alexandria database"}, "values": {"unscreened_plasma_energy_of_free_electrons_eV": 4.31, "least_unscreened_plasma_energy_over_polarisations_eV": 3.87, "polarisation_of_plasmon_and_onset": "along c", "lowest_plasmon_eV": null, "interband_onset_eV": null, "reflectance_percent": {"450 nm": 62, "550 nm": 64, "633 nm": 66, "650 nm": 65}, "permittivity_at_633_nm": {"ε1": -6.3, "ε2": 35}, "interband_ε2": {"0.5 eV": 66, "0.75 eV": 49, "1 eV": 44, "1.25 eV": 45, "1.5 eV": 42, "2 eV": 34, "3 eV": 18, "5 eV": 6.5}, "plasmonic_quality_−ε1/ε2_at_633_nm": 0.18, "colour_CIELAB": {"L*": 84, "a*": 0, "b*": 2, "C*": 2}, "sunlight_absorbed_by_an_opaque_piece_percent": 35, "daylight_through_a_10_nm_film_percent": 14, "width_of_hyperbolic_range_eV": 0.0, "absorption_of_a_small_sphere_in_water_um2_per_um3": {"400 to 700 nm": 11, "700 to 1350 nm": 3.3}, "mean_interband_ε2_from_800_to_2500_nm": 47}, "ground_state": {"method": "r²SCAN", "program": "dft", "energy_above_hull_meV_per_atom": 10, "magnetic_order": "none"}, "notes_on_the_results": {"notes": ["The free electrons' plasma energy is 4.31 eV (4.4 along a, 3.9 along b and 4.6 along c). The plasmon is given for light polarised along c, where the crystal conducts best. That polarisation's ε₁ first rises through zero at 1.16 eV, but with an ε₂ of 36 that is too damped to count as a plasmon. That polarisation has no plasmon up to 24 eV.", "For light polarised along c, the ε₂ of the transitions between bands is already over 1 at 0.3 eV, the lowest energy that is looked at, so no onset is given.", "At 633 nm, depending on the polarisation, it reflects 67% along a, 63% along b and 67% along c, a contrast of 4 points.", "The absorption of a small sphere of it in water has no strong, clear peak between 0.5 and 5 eV, but rises to 81 μm² per μm³ by 5 eV. The sphere's plasmon needs ε₁ near −3.5 and a small ε₂.", "From 0.62 eV to 1.16 eV, ε₁ is negative for one polarisation and positive for another, and that is the widest of several such stretches. But to count as hyperbolic it has to be larger in size than ε₂ in both, and no such range is 0.05 eV wide. Within that stretch it comes nearest at 0.85 eV, where ε is 1.9 + 52i along a, 14 + 54i along b and −20 + 43i along c."]}, "run_times": {"this_property": ["r²SCAN single point with independent-particle optics (12 atoms, 400 k-points, 197 bands, k·p interpolation between the k-points): 4.0 min on 4 vCPUs (AMD EPYC)."]}}